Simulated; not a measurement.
{"formula": "Rb2Bi2Ga2O7", "space_group": "P-3m1", "property": "effective masses", "method": {"name": "r²SCAN without spin–orbit coupling or phonons, as the bare bands' conductivity masses, averaged over each edge's carriers at 300 K", "program": "The DFT code and BoltzTraP2 26.3.1", "known_error": "We have no test on bands as narrow as its holes', whose masses depend strongly on the functional, and whose real carriers often hop as small polarons, while in our tests the electrons' masses of 12 semiconductors were 8% off HSE06's."}, "notes": ["A carrier's mass is the harmonic mean over directions.", "The distance to the next band is the least at one k-point, among the states within 0.1 eV of the edge.", "Spin–orbit coupling on its heavy atoms can change the masses markedly.", "Values are capped at 50 mₑ. A heavier mass is only rough, and the interpolation's noise can make it far too light."], "caution": "Some of these results are doubtful; see the notes after them.", "values": {"electron_mass_mₑ": 0.81, "electron_masses_by_direction_mₑ": {"in the ab plane": 0.68, "along c": 1.4}, "electron_density_of_states_mass_mₑ": 1.3, "effective_density_of_conduction_states_at_300_K_per_cm3": 3.7e+19, "conduction_bottom_at": "K", "distance_to_the_next_conduction_band_eV": 0.98, "hole_mass_mₑ": 16, "hole_masses_by_direction_mₑ": {"in the ab plane": 12, "along c": "over 50"}, "hole_density_of_states_mass_mₑ": 16, "effective_density_of_valence_states_at_300_K_per_cm3": 1.7e+21, "valence_top_at": "Γ", "distance_to_the_next_valence_band_eV": 0.0}, "structure": {"cell": {"a": 5.867, "c": 8.541}, "sites": [["Rb", "2d", "1/3", "2/3", 0.4126], ["Bi", "2d", "1/3", "2/3", 0.851], ["Ga", "2c", 0, 0, 0.212], ["O", "1a", 0, 0, 0], ["O", "6i", 0.1692, 0.8308, 0.7102]], "relaxed_in": "r²SCAN", "starting_structure": "a calculated one, made by putting other elements into a structure from the Materials Project or the Crystallography Open Database and relaxing it with the learned potential PET-OMat"}, "ground_state": {"method": "r²SCAN", "program": "dft", "energy_above_hull_meV_per_atom": 1, "magnetic_order": "none"}, "notes_on_the_results": {"notes": ["Holes, whose edge lies at Γ: 11.7 mₑ in the ab plane and 55 along c, with a harmonic mean of 15.8. Their density-of-states mass, with all bands and valleys, is 16.5 mₑ. At the edge's own wavevector, the next band lies 0.03 eV lower. Among the states within 0.1 eV of the edge, that vertical distance falls to zero.", "With spin–orbit coupling the valence top is at L, so the holes' masses may differ from these.", "The remaining notes are on the crystal's structure and ground state.", "Without spin–orbit coupling, a wide gap in r²SCAN of an oxide of Bi is typically within about 10% of the measured edge of absorption."]}, "run_times": {"this_property": ["r²SCAN single point with band energies, 2 runs (13 atoms, 36 k-points): 15 s (bands at 31 k-points) and 27 s (bands at 66 k-points) on 4 vCPUs (Intel Xeon).", "r²SCAN single point with band energies, 3 runs (13 atoms, 36 k-points): from 13 s to 24 s (both of those: bands at 320 k-points) on 16 vCPUs, summing to 51 s.", "BoltzTraP2, band interpolation and Boltzmann transport (13 atoms, 10 bands, 227 irreducible k-points): 8 s on 4 vCPUs (AMD EPYC).", "Together these used 17 vCPU-minutes."]}}